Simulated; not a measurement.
{"formula": "Fr2K5O2Br3", "space_group": "I4/mmm", "property": "electric field gradients and quadrupole couplings", "method": {"name": "r²SCAN+rVV10", "program": "dft", "known_error": "In our tests on 74 crystals, 83 quadrupole couplings of various elements lay typically 10% from the measured ones, and within 25% four times in five, though small ones can be far off."}, "notes": ["The gradients are for atoms at rest. Vzz is the tensor's principal value of largest size. A coupling is the size of eQVzz/h, for the isotope's tabulated quadrupole moment Q (Stone, IAEA, INDC(NDS)-0833, 2021). A site's number counts its element's sites in the structure's order.", "We haven't compared a gradient at Fr with measurement, so the known error doesn't cover it.", "The values leave out spin–orbit coupling.", "The remaining notes are on the crystal's structure and ground state.", "Nearly all the compounds of Fr from which the hull is built are copies of like elements' compounds, so a missing competing phase is likelier than usual.", "The gap in r²SCAN+rVV10 is typically 20 to 30% too narrow, by our tests."], "values": {"sites": {"Fr": {"Vzz_1e21_V_per_m2": -19.1, "asymmetry": 0.0}, "K1": {"Vzz_1e21_V_per_m2": -9.54, "asymmetry": 0.0, "isotope": "39K", "quadrupole_coupling_size_MHz": 13.9, "highest_NQR_line_MHz": 6.95}, "K2": {"Vzz_1e21_V_per_m2": -8.47, "asymmetry": 0.14, "isotope": "39K", "quadrupole_coupling_size_MHz": 12.3, "highest_NQR_line_MHz": 6.19}, "O": {"Vzz_1e21_V_per_m2": -0.077, "asymmetry": 0.0, "isotope": "17O", "quadrupole_coupling_size_MHz": 0.047, "highest_NQR_line_MHz": 0.014}, "Br1": {"Vzz_1e21_V_per_m2": -2.28, "asymmetry": 0.0, "Vzz_axis": "along c", "isotope": "79Br", "quadrupole_coupling_size_MHz": 17.0, "highest_NQR_line_MHz": 8.51}, "Br2": {"Vzz_1e21_V_per_m2": -0.56, "asymmetry": 0.0, "Vzz_axis": "along c", "isotope": "79Br", "quadrupole_coupling_size_MHz": 4.21, "highest_NQR_line_MHz": 2.1}}}, "structure": {"cell": {"a": 5.224, "c": 28.087}, "sites": [["Fr", "4e", 0, 0, 0.1912], ["K", "2a", 0, 0, 0], ["K", "8g", 0, 0.5, 0.0896], ["O", "4e", 0, 0, 0.0923], ["Br", "2b", 0, 0, 0.5], ["Br", "4e", 0, 0, 0.3323]], "relaxed_in": "r²SCAN+rVV10", "starting_structure": "a guess, made by putting other elements into another crystal's structure, with its cell estimated from like compounds, by learned potentials and a fit to DFT's volumes"}, "ground_state": {"method": "r²SCAN+rVV10", "program": "dft", "energy_above_hull_meV_per_atom": 0, "magnetic_order": "none"}, "notes_on_the_results": {"notes": ["By Löwdin's projections, Br1's p orbital along the axis of Vzz holds 1.92 electrons, and the two across it 1.91 each on average; Br2's p orbital along the axis of Vzz holds 1.93 electrons, and the two across it 1.92 each on average. These counts move charge from anions to cations, so they compare only between sites with like neighbours, and to about 0.03 electron. In our tests an imbalance of under 0.2 electron followed the gradient poorly."]}, "run_times": {"this_property": ["r²SCAN+rVV10 single point with electric field gradients (12 atoms, 100 k-points): 21 s on 4 vCPUs (Intel Xeon).", "r²SCAN+rVV10 single point (12 atoms, 100 k-points): 38 s on 4 vCPUs (Intel Xeon).", "Together these used 3.9 vCPU-minutes."]}}